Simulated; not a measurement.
{"formula": "K3Mn2Cl7", "space_group": "I4/mmm", "property": "band gap and magnetic moments under pressure", "method": {"name": "r²SCAN+U+rVV10 (U = 1.7 eV on Mn), from cells of slightly less and more volume with the shape and atoms relaxed, at 0 K", "program": "dft", "known_error": "In our tests of r²SCAN on nine mostly stiff crystals without moments, the gap's dE/d ln V was on average 1.0 eV from the measured one and its dE/dP 7 meV per GPa, though a soft crystal's error per GPa can be many times that, and those tests say nothing of a magnet's slopes."}, "notes": ["The remaining notes are on the crystal's structure and ground state.", "In our tests on five chlorides and bromides, the gap in r²SCAN with a U was up to 1.5 eV too narrow.", "r²SCAN+U+rVV10 can choose the wrong magnetic order, or give one to a crystal that really has none."], "values": {"gap_slope_with_pressure_meV_per_GPa": null, "gap_slope_with_log_volume_eV": null, "least_direct_gap_slope_with_log_volume_eV": 1.67, "log_moment_slope_with_log_volume": 0.09, "hydrostatic_bulk_modulus_GPa": 29.4}, "structure": {"cell": {"a": 4.997, "c": 25.327}, "sites": [["K", "2a", 0, 0, 0], ["K", "4e", 0, 0, 0.1807], ["Mn", "4e", 0, 0, 0.399], ["Cl", "2b", 0, 0, 0.5], ["Cl", "4e", 0, 0, 0.3014], ["Cl", "8g", 0, 0.5, 0.0964]], "relaxed_in": "r²SCAN+U+rVV10 (U = 1.7 eV on Mn)", "starting_structure": "a calculated one from the Materials Project"}, "ground_state": {"method": "r²SCAN+U+rVV10", "program": "dft", "energy_above_hull_meV_per_atom": 19, "band_gap_eV": 4.7, "magnetic_order": "antiferromagnetic"}, "notes_on_the_results": {"notes": ["With 2% less and more volume (steps of 0.02 in ln V), and the shape and atoms relaxed, in the same magnetic order, the pressure changes by +0.62 and −0.56 GPa, which is a bulk modulus of 29.4 GPa. Each 1% of volume changes a by 0.33% and c by 0.33%.", "The r²SCAN+U+rVV10 gap changes by −29 meV when squeezed and by +6 meV when stretched. Those make no single slope, as the bottom of the conduction bands moves to another k-point when squeezed. The squeezed side alone gives a dE/d ln V of 1.44 eV and the stretched side 0.28, and neither counts as a result.", "The least direct gap changes by −35 meV when squeezed and by +31 meV when stretched, so its dE/d ln V is 1.67 eV and its dE/dP is −56.8 meV per GPa.", "The integral of the spin density's size, which is 0.81 μB per atom, changes by −0.18% when squeezed and by +0.18% when stretched, so d ln m/d ln V is 0.09."]}, "run_times": {"this_property": ["r²SCAN+U+rVV10 relaxation in a fixed cell, 6 runs (24 atoms, 64 k-points, spin-polarised): from 21 s (3 steps) to 2.0 min (4 steps) on 16 vCPUs, summing to 5.3 min.", "r²SCAN+U+rVV10 single point with band energies, 3 runs (24 atoms, 64 k-points, bands at 20 k-points, spin-polarised): 25 to 79 s each on 16 vCPUs (AMD EPYC), summing to 2.2 min.", "Together these used 2.0 vCPU-hours."]}}